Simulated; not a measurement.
{"formula": "Zr3IBr7", "space_group": "P3m1", "property": "orbital make-up of the electronic states", "method": {"name": "r²SCAN+rVV10, with Löwdin's projections of the states", "program": "our DFT code", "known_error": "In our tests on 61 crystals, our DFT code and VASP agreed within 0.05 eV on a centre and 1 point on a share nine times in ten, but another choice of orbitals often changes a share by 10 to 60% of itself, and typically moves a centre by 0.1 eV, or by 0.3 for an early metal's d and 0.7 for a metal's p."}, "notes": ["Our DFT code projects the states on free atoms' orbitals, made orthogonal by Löwdin's method, and our own script averages over energy, so counts and shares are approximate.", "A shell's centre is the mean energy of the middle 80% of its filled states, over all its element's atoms, and its marks are the means around their 10% and 90% points. Its count includes its share of the bonds, so a formally empty shell has one too.", "Energies are from the valence-band top, and states are counted down to −17 eV. A shell may have gaps between its marks, so its centre is a mean and needn't be a level. Weight in a distant band can pull a mark far out, and the centre too.", "The shares of the highest filled and the lowest empty state are means over any states that are degenerate with them. Those within 0.3 eV can differ, since a flatter band nearby can outweigh that state.", "The rest of the states lies in shells that aren't named, such as most elements' outer s, or in no orbital, as between the atoms. Most metals' empty p shells aren't projected on, so their neighbours' counts and shares take in part of that weight.", "These states are calculated without spin–orbit coupling, which would split Br 4p and I 5p.", "The remaining notes are on the crystal's structure and ground state.", "Without a U, the gap in r²SCAN+rVV10 of a compound with moments on an open d shell can be several times too narrow.", "r²SCAN+rVV10 can choose the wrong magnetic order, or give one to a crystal that really has none."], "caution": "The crystal's structure or ground state is in some doubt; see the notes after the results.", "structure": {"cell": {"a": 7.44, "c": 6.909}, "sites": [["Zr", "3d", 0.1436, 0.8564, 0], ["I", "1a", 0, 0, 0.3224], ["Br", "1b", "1/3", "2/3", 0.7785], ["Br", "3d", 0.5011, 0.4989, 0.2122], ["Br", "3d", 0.8296, 0.1704, 0.7523]], "relaxed_in": "r²SCAN+rVV10", "starting_structure": "a calculated one from the Alexandria database"}, "values": {"filled_shells": {"Zr 4d": {"electrons_per_atom": 2.8, "centre_eV": null, "lower_mark_eV": null, "upper_mark_eV": -0.1}, "I 5p": {"electrons_per_atom": 5.0, "centre_eV": -3.72, "lower_mark_eV": -5.2, "upper_mark_eV": -2.4}, "Br 4p": {"electrons_per_atom": 5.3, "centre_eV": -3.75, "lower_mark_eV": -5.1, "upper_mark_eV": -2.4}}, "shares_within_0.3_eV_of_the_valence_band_top_percent": {"Zr 4d": 83, "Br 4p": 10, "I 5p": 4, "the rest": 4}, "shares_within_0.3_eV_of_the_conduction_band_bottom_percent": {"Zr 4d": 88, "Br 4p": 7, "I 5p": 1, "the rest": 4}, "shares_of_the_highest_filled_state_percent": {"Zr 4d": 82, "Br 4p": 8, "I 5p": 5, "the rest": 5}, "shares_of_the_lowest_empty_state_percent": {"Zr 4d": 88, "Br 4p": 7, "the rest": 4}, "other_spins_edge_below_the_valence_band_top_eV": 0.1, "other_spins_edge_above_the_conduction_band_bottom_eV": 0.39, "top_and_bottom_have_opposite_spins": false}, "ground_state": {"method": "r²SCAN+rVV10", "program": "our DFT code", "energy_above_hull_meV_per_atom": 0, "magnetic_order": "ferromagnetic", "kind_of_order_is_decided_in_this_method": false}, "notes_on_the_results": {"notes": ["Part of Zr 4d lies far down, among the s bands, which pull its lower mark down to −8.5 eV, and can pull its centre too, which comes out at −2.69 eV, so neither is given as a value.", "The remaining notes are on the crystal's structure and ground state.", "The magnetic order is undecided, since the lowest states are too close to rank with confidence.", "The gap depends on the order: in r²SCAN+rVV10 and on the same k-points, another state, with opposed spins and no net moment, has a gap that is 0.16 eV wider."]}, "run_times": {"this_property": ["Our DFT code, r²SCAN+rVV10 single point with density of states (11 atoms, 5×5×5 k-mesh, 648-point k-mesh for the density of states, spin-polarised): 50 s on 16 vCPUs (AMD EPYC)."]}}